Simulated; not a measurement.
{"formula": "CaPt2Cu3", "space_group": "P6/mmm", "property": "relaxed structure and formation energy", "method": {"name": "r²SCAN", "program": "our DFT code", "known_error": "On alloys and other crystals with few anions or none in our tests, it missed measured formation enthalpies by 0.05 eV per atom and volumes by 1.5% on average. Its competing phases and elements may have used any of our builds. Put on one zero, their energies agreed within 0.13 meV per atom in nine of ten, but about one magnetic run in fifty ended in another state."}, "notes": ["A learned potential took the relaxation's first steps, and DFT finished it. No distortion of lower symmetry was looked for, except any that an order of spins or orbitals brings, so the crystal may be unstable against one.", "The values with spin–orbit coupling rest on a further run, with no atom moved. All the others leave it out. In our tests on six compounds, our DFT code and VASP differed by 0.01 eV per atom on average in the coupling's effect on the formation energy.", "The hull is built from a list of measured and predicted phases of these elements, in the same method. Most of those were relaxed by a learned potential and then loosely by DFT, which in a few left the potential's cell as it was.", "In our tests the cohesive energies of 22 transition metals missed by 0.4 eV per atom on average, and a compound carries its elements' errors in proportion.", "The states at the Fermi level are averaged over about 0.1 eV.", "The formation energy is relative to fcc Ca, fcc Pt and fcc Cu.", "Our list of phases has no other structure of this formula, so none was compared."], "structure": {"cell": {"a": 5.143, "c": 4.202}, "sites": [["Ca", "1a", 0, 0, 0], ["Pt", "2c", "1/3", "2/3", 0], ["Cu", "3g", 0.5, 0, 0.5]], "relaxed_in": "r²SCAN", "before_relaxation": {"source": "a calculated one from the Open Quantum Materials Database", "space_group": "P6/mmm", "cell": {"a": 5.173, "c": 4.247}, "sites": [["Ca", "1a", 0, 0, 0], ["Pt", "2c", "1/3", "2/3", 0], ["Cu", "3g", 0.5, 0, 0.5]]}}, "values": {"formation_energy_eV_per_atom": -0.438, "energy_above_hull_meV_per_atom": 75, "cohesive_energy_eV_per_atom": 4.63, "band_gap_eV": 0.0, "states_at_fermi_level_per_eV_per_atom": 0.34, "unenhanced_sommerfeld_coefficient_mJ_per_K2_per_mol_of_atoms": 0.8, "density_g_per_cm3": 10.71, "volume_Å3_per_atom": 16.04, "magnetic_order": "none", "formation_energy_with_spin_orbit_eV_per_atom": -0.418, "band_gap_with_spin_orbit_eV": 0.0, "states_at_fermi_level_with_spin_orbit_per_eV_per_atom": 0.37, "dimensions_of_bonding": 3, "is_polar": false, "nearest_neighbours_Å": {"Cu–Cu": 2.57, "Pt–Cu": 2.57, "Ca–Pt": 2.97}, "neighbours": {"Ca": "6 Pt at 2.97 Å and 12 Cu at 3.32 Å", "Pt": "6 Cu at 2.57 Å, 3 Ca at 2.97 Å and 3 Pt at 2.97 Å", "Cu": "4 Cu at 2.57 Å, 4 Pt at 2.57 Å and 4 Ca at 3.32 Å [distorted icosahedron]"}, "lowest_mixture_of_other_formulas": [{"formula": "CaPt2", "space_group": "Fd-3m", "share_of_atoms": 0.5, "formation_energy_eV_per_atom": -1.024, "structure_is_from": "the Materials Project"}, {"formula": "Cu", "share_of_atoms": 0.5}], "energy_above_that_mixture_meV_per_atom": 75}, "notes_on_the_results": {"notes": ["No lower state came from starting with parallel spins."]}, "run_times": {"relaxation_and_ground_state": ["The learned potential PET-MAD, first guess at the structure, which DFT may not use (6 atoms): 11 s on 4 vCPUs (Intel Xeon).", "Our DFT code, r²SCAN single point, 5 runs (6 atoms): from 5 s (441 k-points, light settings) to 12 s (1,200 k-points) on 4 vCPUs (AMD EPYC), summing to 39 s.", "Our DFT code, r²SCAN relaxation (6 atoms, 441 k-points, 4 steps): 7 s on 4 vCPUs (AMD EPYC).", "Our DFT code, r²SCAN single point with band energies (6 atoms, 640 k-points, bands at 209 k-points): 12 s on 4 vCPUs (AMD EPYC).", "Our DFT code, r²SCAN single point with density of states (6 atoms, 252 k-points, 2,016-point k-mesh for the density of states): 8 s on 4 vCPUs (AMD EPYC).", "Our DFT code, r²SCAN+SOC single point with density of states (6 atoms, 252 k-points, 2,016-point k-mesh for the density of states): 12 s on 16 vCPUs (AMD EPYC).", "Together these used 8.3 vCPU-minutes."]}}